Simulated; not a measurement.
{"formula": "SrCaSn", "space_group": "P4/nmm", "property": "effective masses", "method": {"name": "r²SCAN without spin–orbit coupling or phonons, as the bare bands' conductivity masses, averaged over each edge's carriers at 300 K", "program": "The DFT code and BoltzTraP2 26.3.1", "known_error": "In our tests against HSE06 with spin–orbit coupling, r²SCAN's mean masses were 8% off for the electrons of 12 semiconductors and 13% off for the holes of nine, which were mostly too light."}, "notes": ["A carrier's mass is the harmonic mean over directions.", "The distance to the next band is the least at one k-point, among the states within 0.1 eV of the edge.", "Spin–orbit coupling on its heavy atoms can change the masses markedly.", "Spin–orbit coupling splits a degenerate valence top, and can make the holes' density-of-states mass lighter.", "The remaining notes are on the crystal's structure and ground state.", "With spin–orbit coupling a gap in r²SCAN is usually too narrow, so it needn't be nearer the real one than the gap without."], "caution": "The crystal's structure or ground state is in some doubt; see the notes after the results.", "structure": {"origin_choice": 2, "cell": {"a": 5.117, "c": 8.274}, "sites": [["Sr", "2c", 0.25, 0.25, 0.3596], ["Ca", "2a", 0.75, 0.25, 0], ["Sn", "2c", 0.25, 0.25, 0.7647]], "relaxed_in": "r²SCAN", "starting_structure": "a calculated one from the Alexandria database"}, "values": {"electron_mass_mₑ": 0.38, "electron_masses_by_direction_mₑ": {"in the ab plane": 0.5, "along c": 0.25}, "electron_density_of_states_mass_mₑ": 0.61, "effective_density_of_conduction_states_at_300_K_per_cm3": 1.2e+19, "conduction_bottom_at": "M", "distance_to_the_next_conduction_band_eV": 0.0, "hole_mass_mₑ": 0.95, "hole_masses_by_direction_mₑ": {"in the ab plane": 0.67, "along c": 6.3}, "hole_density_of_states_mass_mₑ": 2.5, "effective_density_of_valence_states_at_300_K_per_cm3": 9.9e+19, "valence_top_at": "Γ", "distance_to_the_next_valence_band_eV": 0.0}, "ground_state": {"method": "r²SCAN", "program": "dft", "energy_above_hull_meV_per_atom": 55, "magnetic_order": "none"}, "notes_on_the_results": {"notes": ["Two bands meet at the conduction bottom, to within 5 meV.", "Two bands meet at the valence top, to within 5 meV.", "The remaining notes are on the crystal's structure and ground state.", "The crystal lies 55 meV per atom above another structure of this formula, a measured one (COD 1528699) in space group Pnma.", "In r²SCAN, a gap as narrow as this crystal's is often half the real one, or less."]}, "run_times": {"this_property": ["r²SCAN single point with band energies, 2 runs (6 atoms, 100 k-points): 8 s (bands at 39 k-points) and 20 s (bands at 171 k-points) on 4 vCPUs (Intel Xeon).", "r²SCAN single point with band energies, 4 runs (6 atoms, 100 k-points): from 3 s (bands at 248 k-points) to 7 s (bands at 320 k-points) on 16 vCPUs, summing to 23 s.", "BoltzTraP2, band interpolation and Boltzmann transport (6 atoms, 6 bands, 668 irreducible k-points): 15 s on 4 vCPUs (AMD EPYC).", "Together these used 9.0 vCPU-minutes."]}}